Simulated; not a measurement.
{"formula": "CaZnMn(AsO4)2(OH)·H2O", "space_group": "P1", "property": "magnetic ground state among collinear orders", "method": {"name": "r²SCAN+U (U = 1.7 eV on Mn)", "program": "dft", "known_error": "On oxides and halides with a U in our tests, it told rightly whether a magnet has a net moment or is an antiferromagnet in 158 of 184, missed measured ordered moments by 0.3 μB on average, and gave an order to 10 of 11 that really have none. Its competing phases and elements may have used any of our builds. Put on one zero, their energies agreed within 0.13 meV per atom in nine of ten, but about one magnetic run in fifty ended in another state."}, "notes": ["The moments are spins alone, and a site's is that within a sphere whose radius is about 0.4 of its atom's shortest bond.", "A label such as O4 counts that element's sites, in the structure's order.", "In our tests on oxides, the gap in r²SCAN with a U missed measured ones by 0.5 eV on average, and was about as often too wide as too narrow."], "caution": "Some of these results are doubtful; see the notes after them.", "values": {"magnetic_order": "antiferromagnetic", "kind_of_order_is_decided_in_this_method": true, "net_moment_μB_per_formula_unit": 0.0, "site_moments_μB": {"Mn": [3.34, -3.34], "O4": [0.04, -0.04], "O7": [0.04, -0.04]}, "list_of_orders": [{"order": "the ground state's order (spins opposed in none of the Mn–Mn pairs at 5.47 Å, all at 5.53 Å and none at 7.31 Å)", "energy_meV_per_magnetic_atom": -2.7}, {"order": "spins opposed in none of the Mn–Mn pairs at 5.47 Å, all at 5.53 Å and all at 7.31 Å", "energy_meV_per_magnetic_atom": -2.6}, {"order": "spins opposed in all of the Mn–Mn pairs at 5.47 Å, all at 5.53 Å and none at 7.31 Å", "energy_meV_per_magnetic_atom": -2.2}, {"order": "spins opposed in all of the Mn–Mn pairs at 5.47 Å, all at 5.53 Å and all at 7.31 Å", "energy_meV_per_magnetic_atom": -2.0}, {"order": "parallel spins", "energy_meV_per_magnetic_atom": 0}]}, "structure": {"cell": {"a": 5.473, "b": 5.531, "c": 7.312, "alpha": 111.13, "beta": 96.38, "gamma": 109.9}, "sites": [["Ca", "1a", -0.0009, 0.0002, 0.0003], ["Zn", "1a", 0.9977, 0.9851, 0.496], ["Mn", "1a", 0.5043, 0.4986, 0.4979], ["H", "1a", 0.0303, 0.4926, 0.5209], ["H", "1a", 0.2088, 0.544, 0.7463], ["H", "1a", 0.79, 0.4553, 0.2649], ["As", "1a", 0.4136, 0.7882, 0.2006], ["As", "1a", 0.5855, 0.2093, 0.798], ["O", "1a", 0.1698, 0.4427, 0.5906], ["O", "1a", 0.2458, 0.7051, 0.967], ["O", "1a", 0.2481, 0.0768, 0.762], ["O", "1a", 0.3096, 0.032, 0.3489], ["O", "1a", 0.3202, 0.4947, 0.2532], ["O", "1a", 0.6779, 0.5044, 0.747], ["O", "1a", 0.6841, 0.9643, 0.6454], ["O", "1a", 0.7504, 0.923, 0.2373], ["O", "1a", 0.7532, 0.2909, 0.0303], ["O", "1a", 0.8296, 0.5547, 0.4167]], "relaxed_in": "r²SCAN+U (U = 1.7 eV on Mn)", "starting_structure": "a calculated one from the Materials Project"}, "ground_state": {"method": "r²SCAN+U", "program": "dft", "energy_above_hull_meV_per_atom": 0}, "notes_on_the_results": {"notes": ["By their coarse meshes of k-points, the list's energies can be several meV off.", "Spins are parallel out to 5.47 Å, and opposed in all of the Mn–Mn pairs at 5.53 Å and in all at 6.32 Å. The spins form alternating (010) layers, 4.7 Å apart.", "This is the lowest state found from eight collinear starts. The list's distances and energies, per Mn, are from rougher runs with fewer k-points, on the structure relaxed from parallel spins. With the full k-points, and relaxed only where that promised a gain, this state lies 2.7 meV per Mn below parallel spins. Relaxing this order promised next to no gain, so its structure is the one to which the parallel start relaxed. The list leaves out further states, from −0.1 up.", "The electrons with a U may settle in several states, and this is the lowest that a search found in this cell."]}}